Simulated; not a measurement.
{"formula": "Co3Pt", "space_group": "P6_3/mmc", "property": "Raman spectrum", "method": {"name": "harmonic modes at Γ, from force constants by displacements in r²SCAN", "program": "The DFT code, with our own scripts for the modes and their symmetries", "known_error": "In our tests on 8 metals, half of 23 measured Raman lines were met within 2.1%, but three were 13 to 15% off."}, "notes": ["The lines' areas aren't calculated.", "Scattering by magnons is left out.", "The k-points can move a metal's low modes far: in our tests a denser mesh raised one by half in one metal, and made a large imaginary one real in another.", "The values leave out spin–orbit coupling.", "The remaining notes are on the crystal's structure and ground state.", "r²SCAN can give a metal moments that are too large, or that the real one lacks, and can choose the wrong order."], "caution": "Some of these results are doubtful; see the notes after them.", "values": {"lines_allowed_by_symmetry": 5, "strongest_line_cm-1": null, "strongest_line_percent_of_area": null, "strongest_line_efficiency_1e-9_per_cm_per_sr": null, "total_efficiency_1e-9_per_cm_per_sr": null, "lines": [{"frequency_cm-1": 93, "symmetry": "E2g", "kinetic_energy_and_motion": "Pt 72%, Co 28%"}, {"frequency_cm-1": 164, "symmetry": "E2g", "kinetic_energy_and_motion": "Co 89%"}, {"frequency_cm-1": 188, "symmetry": "E1g", "kinetic_energy_and_motion": "Co 100%"}, {"frequency_cm-1": 245, "symmetry": "A1g", "kinetic_energy_and_motion": "Co 100%"}, {"frequency_cm-1": 264, "symmetry": "E2g", "kinetic_energy_and_motion": "Co 83%, Pt 17%"}], "optical_modes_by_where_symmetry_allows_them": {"Raman": "A1g + E1g + 3E2g", "infrared": "A2u + 2E1u", "neither Raman nor infrared": "A2g + 2B1g + B1u + B2u + E2u"}}, "structure": {"cell": {"a": 5.194, "c": 4.108}, "sites": [["Co", "6h", 0.8433, 0.6866, 0.25], ["Pt", "2c", "1/3", "2/3", 0.25]], "relaxed_in": "r²SCAN", "starting_structure": "a calculated one from the Materials Project"}, "ground_state": {"method": "r²SCAN", "program": "dft", "energy_above_hull_meV_per_atom": 0, "magnetic_order": "ferromagnetic"}, "notes_on_the_results": {"notes": ["In r²SCAN the crystal has no gap, so any laser would be in resonance.", "A separate calculation of its harmonic spectrum, by frozen waves, found no imaginary mode at its own wavevectors."]}, "run_times": {"this_property": ["r²SCAN finite-difference Γ-point phonons with their ground state (8 atoms, 1,200 k-points, spin-polarised): 4.8 min on 16 vCPUs (AMD EPYC)."]}}